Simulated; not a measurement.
{"formula": "W3Cr2", "space_group": "P4/mmm", "property": "magnetic moments under pressure", "method": {"name": "r²SCAN, from cells of slightly less and more volume with the shape and atoms relaxed, at 0 K", "program": "dft", "known_error": "In our tests of r²SCAN on three strongly magnetic metals, the net moment's fall with pressure was within 12% of the measured one in two of them, but three times too small in YFe₂, and in 29 crystals whose d ln m/d ln V was 1 or more, another meta-GGA found no magnetic order in half, and typically differed by a factor of two in the rest."}, "notes": ["The values leave out spin–orbit coupling.", "The remaining notes are on the crystal's structure and ground state.", "r²SCAN puts the magnetic metals Cr, Fe and Co too low in energy beside many of their compounds, so one that has been made can seem unstable, most of all where that element is among its competing phases."], "caution": "The crystal's structure or ground state is in some doubt; see the notes after the results.", "values": {"log_moment_slope_with_log_volume": 14.9, "hydrostatic_bulk_modulus_GPa": 295}, "structure": {"cell": {"a": 3.047, "c": 15.237}, "sites": [["W", "1a", 0, 0, 0], ["W", "1d", 0.5, 0.5, 0.5], ["W", "2g", 0, 0, 0.1961], ["W", "2g", 0, 0, 0.3927], ["Cr", "2h", 0.5, 0.5, 0.0982], ["Cr", "2h", 0.5, 0.5, 0.2947]], "relaxed_in": "r²SCAN", "starting_structure": "a calculated one from the Alexandria database"}, "ground_state": {"method": "r²SCAN", "program": "dft", "energy_above_hull_meV_per_atom": 143, "magnetic_order": "ferromagnetic", "kind_of_order_is_decided_in_this_method": false}, "notes_on_the_results": {"notes": ["With 2% less and more volume (steps of 0.02 in ln V), and the shape and atoms relaxed, in the same magnetic order, the pressure changes by +6.16 and −5.63 GPa, which is a bulk modulus of 295 GPa. Each 1% of volume changes a by 0.34% and c by 0.33%.", "The integral of the spin density's size, which is 0.17 μB per atom, changes by −27.68% when squeezed and by +31.77% when stretched, so d ln m/d ln V is 14.86. The net moment changes by −0.044 and +0.040 μB per formula unit.", "The remaining notes are on the crystal's structure and ground state.", "The magnetic order is undecided, since the lowest states are too close to rank with confidence. DFT often gives a metal weak moments that the real one lacks, so this one's may not be real."]}, "run_times": {"this_property": ["r²SCAN relaxation in a fixed cell, 5 runs (10 atoms, 676 k-points, spin-polarised): from 10 s (2 steps) to 79 s (3 steps) on 16 vCPUs, summing to 3.0 min."]}}